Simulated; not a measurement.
{"formula": "Zr4AuC2As", "space_group": "P-6m2", "property": "Bader charges", "method": {"name": "r²SCAN, with Bader's analysis of the density", "program": "our DFT code", "known_error": "In our tests on over 100 crystals, our DFT code's and VASP's mean charges of an element differed by 0.01 e in the median, and by about 0.3 e at most, in perchlorates, where our DFT code's match a calculation with all the electrons."}, "notes": ["A Bader charge is not an oxidation state: in a salt it's usually smaller, and in an alloy it also counts how the atoms share the space.", "Our own script averages the atoms' charges, and gives any maximum of the density on a bond between two like atoms of a non-metal or metalloid to those atoms.", "Electrons between the atoms, as in an electride, count as an atom's unless the density has a maximum there.", "The values leave out spin–orbit coupling."], "structure": {"cell": {"a": 3.426, "c": 13.183}, "sites": [["Zr", "2g", 0, 0, 0.3563], ["Zr", "2h", "1/3", "2/3", 0.1632], ["Au", "1a", 0, 0, 0], ["C", "2i", "2/3", "1/3", 0.2601], ["As", "1d", "1/3", "2/3", 0.5]], "relaxed_in": "r²SCAN", "starting_structure": "a calculated one from the Open Quantum Materials Database"}, "values": {"mean_charges_e": {"Zr": 1.78, "Au": -1.38, "C": -2.16, "As": -1.42}, "mean_basin_volumes_Å3": {"Zr": 13.2, "Au": 27.1, "C": 15.4, "As": 23.4}}, "ground_state": {"method": "r²SCAN", "program": "our DFT code", "energy_above_hull_meV_per_atom": 69, "magnetic_order": "none"}, "run_times": {"this_property": ["Our DFT code, r²SCAN single point with Bader charges (8 atoms, 900 k-points): 32 s on 4 vCPUs (AMD EPYC)."]}}